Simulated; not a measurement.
{"formula": "AgGaGeS4", "space_group": "I-4", "property": "point defect", "of": {"defect": "Ag vacancy"}, "method": {"name": "DD-RSH-CAM supercell at one k-point, with the atoms held where r²SCAN left them after a search in PBEsol, and corrected for its size", "program": "VASP 6.6.1, with our DFT code for the band gap and the permittivities, and pydefect 0.10.1 for the correction"}, "notes": ["Charges from +1 to −1 were calculated, in a supercell of 56 atoms whose images lie 11.5 Å apart. There, at one mean-value k-point, away from Γ, VASP relaxed eight defect structures with PBEsol, and then, with r²SCAN, the best at each charge that the defect held. A relaxation stops, often at its first step in the second functional, once it is predicted to gain under 4 meV more in the first or 8 meV in the second, and that gain is counted. One that runs out of steps may have up to 50 meV left. The size correction (after Kumagai and Oba) uses a static permittivity of 8.4 to 8.8 by axis.", "VASP then ran DD-RSH-CAM on four of the defect's structures and on the perfect cell, with the atoms held. Those are the states that were stable in r²SCAN or might become so, and the hybrid hasn't tested any other charge. The valence-band top is the perfect cell's highest level, moved by r²SCAN's step from its k-point to the true top, and the gap of 3.7 eV is DD-RSH-CAM's by our DFT code. DD-RSH-CAM's share of exact exchange falls from 100% at short range to 17% at long range, which is the inverse of the crystal's electronic permittivity, and is half way between at 0.4 Å.", "Only the nearest neighbours are listed, so longer bonds may be left out.", "The remaining notes are on the crystal's structure and ground state.", "r²SCAN puts Cu's and Ag's filled d levels too high, so such a compound's gap is typically 0.6 to 1.1 eV too narrow, and can close."], "caution": "Some of these results are doubtful; see the notes after them.", "values": {"host_band_gap_eV": 3.74, "stable_charges": [1, -1], "further_charges_may_be_stable": true, "transition_levels": [{"charges": "+1/-1", "above_valence_band_eV": 0.57, "below_conduction_band_eV": 3.16}]}, "structure": {"cell": {"a": 5.737, "c": 9.675}, "sites": [["Ag", "2a", 0, 0, 0], ["Ga", "2b", 0, 0, 0.5], ["Ge", "2c", 0, 0.5, 0.25], ["S", "8g", 0.2187, 0.2435, 0.3646]], "relaxed_in": "r²SCAN", "starting_structure": "a calculated one from the Alexandria database"}, "ground_state": {"method": "r²SCAN", "program": "our DFT code", "energy_above_hull_meV_per_atom": 0, "magnetic_order": "none"}, "notes_on_the_results": {"notes": ["As the Fermi level rises through the gap, the defect's charge goes from +1 to −1. (+1/−1) lies 0.57 eV above the valence-band top and 3.16 eV below the conduction-band bottom. It takes more than one electron at once, but there the charge 0 lies 0.10 eV higher, so near that a negative U isn't shown.", "Counting from the valence-band top, the study from r²SCAN's energies, in HSE06's gap of 3.1 eV, has (0/−1) at 0.47 eV. That puts (0/−1) 2.60 eV below HSE06's conduction-band bottom. That study's energy at a charge of 0 isn't plain r²SCAN's, whose self-interaction tends to spread a carrier. The trapped hole's energy is taken from its orbital, as calculated in the same structure without that carrier.", "At a charge of −1, its 4 nearest S (at first 2.55 Å away) move about 0.15 Å inwards. At a charge of +1, one S atom nearby moves 1.1 Å, and then has 1 S at 2.09 Å and 1 Ga at 2.34 Å, while one other S atom moves 0.9 Å.", "At a charge of +1, DD-RSH-CAM leaves a force of 0.9 eV/Å, net of any in the perfect cell, on an atom, so that state might gain up to some tenths of an eV by relaxing. With self-interaction taken out, the study in r²SCAN traps a hole 0.47 eV from the valence-band top, at a charge of 0. Methods can differ by half an eV or more on such a carrier, even on one structure.", "No starting structure put a second hole into the first one's distortion, so a state with two may lie lower than any here, which would deepen its level or add one.", "The study in r²SCAN has these doubts, which the hybrid hasn't tested. With the Fermi level at the valence-band top, Ga on Ag's site and a distant vacancy of Ga together cost 0.9 eV less, so there this vacancy may turn into such a pair.", "The remaining notes are on the crystal's structure and ground state.", "Learned potentials relaxed some other structures of this formula and put them higher, and DFT didn't calculate them, so one may still be lower."], "on_the_method": {"known_error": "This sort of defect wasn't checked systematically, but donors' levels deeper than 0.1 eV were 0.4 eV from measured ones on average, and anion vacancies' 0.2 eV."}}, "run_times": {"this_property": ["Our DFT code, r²SCAN DFPT permittivity and Born charges with their ground state (7 atoms, 5×5×5 k-mesh, further k-points of its own for the field's response): 9 s on 16 vCPUs (AMD EPYC).", "Our DFT code, RPA@r²SCAN dielectric matrix at one q-point with its ground state (7 atoms, 4 k-points, 664 empty bands, 150 eV screening cutoff): 6 s on 16 vCPUs (AMD EPYC).", "Our DFT code, DD-RSH-CAM single point (7 atoms, 4×4×4 k-mesh): 29 s on 16 vCPUs (Intel Xeon).", "Our DFT code, DD-RSH-CAM's screened stand-in single point with band energies (7 atoms, 4×4×4 k-mesh, bands at 3 k-points): 68 s on 16 vCPUs (Intel Xeon).", "Our DFT code, r²SCAN single point (7 atoms, 4×4×4 k-mesh): 5 s on 4 vCPUs (AMD EPYC).", "Our DFT code, HSE06 single point with band energies (7 atoms, 4×4×4 k-mesh, bands at 3 k-points): 47 s on 16 vCPUs (AMD EPYC).", "Our DFT code, r²SCAN single point with band energies (7 atoms, 5×5×5 k-mesh, bands at 4 k-points): 8 s on 4 vCPUs (AMD EPYC).", "Our DFT code, r²SCAN DFPT Γ-point phonons, permittivity and Born charges with their ground state (7 atoms, 5×5×5 k-mesh, further k-points of its own for the field's response): 24 s on 16 vCPUs (AMD EPYC).", "pydefect, finite-size charge corrections, 13 runs: 2 to 4 s each on 4 vCPUs, summing to 31 s.", "Its runs, timed or not, include those on the perfect crystal, and the semilocal search for the defect's structures."]}}